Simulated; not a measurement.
{"formula": "YbHfP2", "space_group": "R-3m", "property": "Bader charges", "method": {"name": "r²SCAN, with Bader's analysis of the density", "program": "our DFT code", "known_error": "In our tests on over 100 crystals, our DFT code's and VASP's mean charges of an element differed by 0.01 e in the median, and by about 0.3 e at most, in perchlorates, where our DFT code's match a calculation with all the electrons."}, "notes": ["A Bader charge is not an oxidation state: in a salt it's usually smaller, and in an alloy it also counts how the atoms share the space.", "Our own script averages the atoms' charges, and gives any maximum of the density on a bond between two like atoms of a non-metal or metalloid to those atoms.", "Electrons between the atoms, as in an electride, count as an atom's unless the density has a maximum there.", "The values leave out spin–orbit coupling.", "The remaining notes are on the crystal's structure and ground state.", "r²SCAN binds trivalent Yb too weakly, by about 0.6 eV for each Yb atom beyond its usual error, and divalent YbCl₂ by 0.4, in our tests against measurement. It also puts Yb's filled 4f levels too high, which narrows the gap of a compound of divalent Yb or closes it."], "caution": "The crystal's structure or ground state is in some doubt; see the notes after the results.", "structure": {"cell": {"a": 3.799, "c": 19.006}, "sites": [["Yb", "3a", 0, 0, 0], ["Hf", "3b", 0, 0, 0.5], ["P", "6c", 0, 0, 0.2443]], "relaxed_in": "r²SCAN", "starting_structure": "a guess, made by putting other elements into another crystal's structure, and relaxing or resizing it with learned potentials"}, "values": {"mean_charges_e": {"Yb": 1.5, "Hf": 1.92, "P": -1.71}, "mean_basin_volumes_Å3": {"Yb": 14.8, "Hf": 13.4, "P": 25.5}}, "ground_state": {"method": "r²SCAN", "program": "our DFT code", "energy_above_hull_meV_per_atom": 0, "magnetic_order": "none"}, "notes_on_the_results": {"notes": ["The remaining notes are on the crystal's structure and ground state.", "Spin–orbit coupling takes the ground state's density of states at the Fermi level from 0.39 to 0.90 per eV per atom. So large a change may come from a sharp peak, and is then unreliable."]}, "run_times": {"this_property": ["Our DFT code, r²SCAN single point with Bader charges (4 atoms, 2,916 k-points): 43 s on 4 vCPUs (Intel Xeon)."]}}